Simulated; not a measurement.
{"step": "Cu(Me-amd)* + H* → Cu* + HMe-amd*", "abbreviations": {"HMe-amd": "N,N'-dimethylacetamidine, C4H10N2", "Me-amd": "N,N'-dimethylacetamidinate, C4H9N2"}, "face": "θ-CuAl₂(001)", "about": "Part of a network of reactions for the thermal atomic layer deposition of CuAl2 on itself. The slab was cut from the crystal at rev-vdW-DF2's lattice (a = 6.044, c = 4.870 Å), and is 7.1 Å thick, with its lowest 55% of atoms held and Al outermost. In rev-vdW-DF2 it had the lowest surface energy of 29 endings of 9 low-index faces that aren't polar, each in its smallest cell, at chemical potentials midway between those of the film's equilibria with its two neighbouring solids. In rev-vdW-DF2's tests of this slab with Cl, CO and an adatom, a finer k-mesh than the energies' moved an energy of adsorption by up to 0.07 eV (5.8%), a wider cell (where the site was the same) by 0.02 eV (1.8%), and more held layers by 0.10 eV (8.0%), where the percentages are of those energies' mean size. The film is taken to be this form of the crystal, though it may grow in another, or be amorphous.", "method": "Plane-wave PAW DFT in our DFT code. rev-vdW-DF2 made the structures and vibrations, from starts that learned potentials proposed, and r²SCAN+rVV10, optB88-vdW and RPBE are single points on those structures. optB88-vdW is close kin to rev-vdW-DF2, so their agreement shows little, and RPBE has no dispersion, so it binds large fragments too weakly. A star marks what is adsorbed. Each fragment is alone in its cell on a clean face, where a film that grows is crowded and rough. Energies are electronic, with no zero-point energy unless they say so. The slab is Al64Cu24, with its lowest 48 atoms held, in a cell of 1.46 nm² by 25 Å, with a dipole correction. Its k-mesh is 3×3 for structures and 3×3 for energies, which are extrapolated from a Gaussian smearing of 0.2 eV. Each energy had a search for lower electronic states. rev-vdW-DF2's also tested for a magnet, and the other methods have spin only where it found one. Wavenumbers are with the slab held still, so by the reduced mass the stretch of a bond to one of its atoms is too low, by up to about half where that atom is much the lighter. Reactants and products are each at their lowest found, and apart, from runs that aren't among those timed here. For a metal complex that any cycle doses, a whole silane, H2, O2, O3 and N2O, that is only among the forms in which it lands from the gas. Atoms count as bonded within 1.22 times the sum of their covalent radii plus 0.1 Å, and hollows of different stacking aren't told apart.", "search": "The learned potential PET-MAD began 64 scans, and refined the lowest. Another learned potential climbed from 32 copies of the lowest tops. DFT tried 1 of the lowest paths, and a lower one may exist. Moves between sites and conformers are taken to be faster than the step. One calculator jumped between all these structures, which is the likely cause of any warning on its trajectory's energy.", "known_errors": ["Against 15 barriers of small molecules on Ru, Rh, Ir and NiAl, derived from measurements (three are those of functionals that match molecular beams, one of them RPBE), the mean absolute error was 0.41 eV (46% of the mean size) in rev-vdW-DF2, 0.50 (55%) in r²SCAN+rVV10, 0.35 (39%) in optB88-vdW and 0.16 (18%) in RPBE. On average rev-vdW-DF2 put the 7 from the gas 0.56 eV (77%) too low, the 5 splittings on the surface 0.29 eV (31%) too low and the 3 recombinations 0.28 eV (22%) too high. In rev-vdW-DF2, 29 differences between them of over 0.2 eV (0.87 on average) were 58% off, and 86% had the right sign. So rev-vdW-DF2 missed our pass mark (0.2 eV and 25%, with differences under 50% off and 85% right in sign). RPBE met it. Trends between faces are barely tested. No measured case had a halogen, a precursor or a large ligand, or was on Mo or a silicide.", "In all 26 whole reactions that were checked against tabulated enthalpies (of metal halides, carbonyls and RuO₄), all four methods put the way from the gaseous precursor to the film too far uphill, by a mean 1.6 to 1.9 eV a molecule (47% to 57% of the mean size). Their spread doesn't show this error, and how it's shared among the steps is unknown.", "A random 162 steps were searched again on PET-MAD alone, about three times as hard and from another seed. In rev-vdW-DF2 its top was over 0.1 eV lower (about 14% of a typical barrier) in 24, and that much higher in 11. Only 10 of the lower ones were converged saddles that lead to the products, and those were at most 0.5 eV lower.", "As a test of the program alone, VASP made r²SCAN+rVV10 single points on the same structures for 1099 steps of smaller fragments without spin. Its barriers differed from our DFT code's by a mean 0.004 eV (0.6% of their mean size), and by at most 0.03."], "outcome": "On the lowest proposed path DFT couldn't converge this step's saddle, so the barrier is only an estimate, which may be too high or too low. The top is no stationary point: DFT relaxed it with its reacting coordinates held where PET-MAD's path was highest, and with springs on any other bond within the adsorbate that was about to part. ", "reaction_energy_eV": {"rev-vdW-DF2": -0.16, "r²SCAN+rVV10": -0.4, "optB88-vdW": -0.16, "RPBE": 0.34, "range": "0.74 eV, 279% of their mean size (0.24 eV without RPBE)", "signs": "differ, but only by RPBE's"}, "in_rev-vdW-DF2": {"apart": {"Cu(Me-amd)*": "Cu to 4 Al and 1 Cu; N to 1 Al", "H*": "H to 1 Al", "Cu*": "Cu to 4 Al and 2 Cu", "HMe-amd*": "N to 2 Al; C to 1 Al; N to 1 Al"}, "at_the_top": {"bonds_to_the_slab_Å": {"Cu1–Al(s)": [2.33, 2.35, 2.35, 2.69], "Cu1–Cu(s)": [2.52, 2.61], "N6–Al(s)": [2.12], "N12–Al(s)": [1.99]}, "own_bonds_Å": {"C2–N6": 1.47, "N6–C7": 1.38, "C7–C8": 1.5, "C7–N12": 1.32, "N12–C13": 1.47, "N6–H17": 1.25}, "bader_charge_e": -2.01, "bader_charges_e": {"Cu1": -1.23, "C2": 0.3, "N6": -1.22, "C7": 0.96, "C8": 0.02, "N12": -1.34, "C13": 0.31}, "work_function_eV": {"clean": 4.06, "with_it": 3.15}, "d_band_centre_of_the_bonded_atoms_when_clean_eV": -3.8, "largest_move_of_a_slab_atom_Å": 0.84, "wavenumbers_cm-1": "1045i 52 85 92 97 126 164 176 199 206 209 229 236 248 339 346 411 501 564 583 784 942 984 1008 1026 1074 1080 1118 1127 1159 1221 1320 1354 1379 1405 1409 1425 1432 1436 1441 1457 1509 2910 2915 2923 2977 2988 3001 3010 3024 3062"}}, "doubts": ["Some of these results are doubtful; see the notes after them."], "notes_on_the_results": {"doubts": ["Cu* moves distant atoms of the slab by up to 0.63 Å, so its energy may include a change of the face itself.", "The top moves an atom of the slab by 0.84 Å, so it doesn't simply lie on the face as that was cut."]}, "run_times": ["a search for a fragment's poses with the learned potential PET-MAD (104 atoms): 930 s on 16 vCPUs (AMD EPYC).", "a search for a step's saddles with the learned potential PET-MAD (105 atoms): 3,176 s on 16 vCPUs (AMD EPYC).", "rev-vdW-DF2 search for a saddle and its ends in our DFT code, with the learned potential PET-MAD choosing the steps (105 atoms): 2,500 s on 32 vCPUs (AMD EPYC).", "rev-vdW-DF2 relaxation of a slab in our DFT code (88 atoms): 45 s on 16 vCPUs (AMD EPYC).", "rev-vdW-DF2 single point on a slab in our DFT code, with a search for lower electronic states, 3 runs (88 to 105 atoms): 29 to 327 s each on 16 vCPUs (AMD EPYC).", "r²SCAN+rVV10 single point on a slab in our DFT code, with a search for lower electronic states, 2 runs (88 to 105 atoms): 112 to 250 s each on 16 vCPUs (AMD EPYC).", "optB88-vdW single point on a slab in our DFT code, with a search for lower electronic states, 2 runs (88 to 105 atoms): 32 to 70 s each on 16 vCPUs (AMD EPYC).", "RPBE single point on a slab in our DFT code, with a search for lower electronic states, 2 runs (88 to 105 atoms): 34 to 66 s each on 16 vCPUs (AMD EPYC).", "searches for saddles and their ends with a learned potential, and not DFT (105 atoms): 42 s on one shared H100.", "rev-vdW-DF2 force constants of an adsorbate by finite differences in our DFT code, 3 runs (105 atoms): 969 to 1,410 s each on 16 vCPUs (AMD EPYC)."]}